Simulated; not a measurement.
{"formula": "Hf4MnIn", "space_group": "C2/c", "property": "magnetic ground state among collinear orders", "method": {"name": "r²SCAN", "program": "dft", "known_error": "On metals of V to Ni other than oxides and halides in our tests, it told rightly whether a magnet has a net moment or is an antiferromagnet in 82 of 96, made strong magnets' net moments 14% too large on average, and gave moments to 13 of 22 that have no magnetic order. Its competing phases and elements may have used any of our builds. Put on one zero, their energies agreed within 0.13 meV per atom in nine of ten, but about one magnetic run in fifty ended in another state."}, "notes": ["The moments are spins alone, and a site's is that within a sphere whose radius is about 0.4 of its atom's shortest bond.", "A label such as Hf1 counts that element's sites, in the structure's order.", "The values with spin–orbit coupling rest on a further run, with no atom moved and the spins started along c. All the others leave it out.", "Plain r²SCAN's moments in the antiferromagnetic metals that we tested were about right where the measured ones are large, but 1 to 2 μB too high where those are about 2 μB or less. Plain r²SCAN also gives moments, small or large, to many metals that have no magnetic order."], "caution": "Some of these results are doubtful; see the notes after them.", "values": {"magnetic_order": "antiferromagnetic", "kind_of_order_is_decided_in_this_method": true, "net_moment_μB_per_formula_unit": 0.0, "site_moments_μB": {"Hf1": [0.2, -0.2], "Hf2": [0.22, -0.22], "Mn": [2.18, -2.18]}, "with_spin_orbit": {"sizes_of_spin_moments_μB": {"Hf": 0.2, "Mn": 2.17}}, "without_it_on_the_same_k_points": {"sizes_of_spin_moments_μB": {"Hf": 0.21, "Mn": 2.18}}, "list_of_orders": [{"order": "the ground state's order (spins opposed in none of the Mn–Mn pairs at 2.72 Å and all at 7.32 Å)", "energy_meV_per_magnetic_atom": -2.7}, {"order": "parallel spins on Mn", "energy_meV_per_magnetic_atom": 0}, {"order": "spins opposed in none of the Mn–Mn pairs at 2.72 Å and half at 7.32 Å", "energy_meV_per_magnetic_atom": 7.5}, {"order": "spins opposed in half of the Mn–Mn pairs at 2.72 Å and 1/4 at 7.32 Å", "energy_meV_per_magnetic_atom": 109}, {"order": "spins opposed in all of the Mn–Mn pairs at 2.72 Å and half at 7.32 Å", "energy_meV_per_magnetic_atom": 135}]}, "structure": {"cell": {"a": 8.059, "b": 12.248, "c": 5.439, "beta": 109.81}, "sites": [["Hf", "8f", 0.1087, 0.1763, 0.0606], ["Hf", "8f", 0.2217, 0.418, 0.3578], ["Mn", "4e", 0, 1.0003, 0.25], ["In", "4e", 0, 0.6196, 0.25]], "relaxed_in": "r²SCAN", "starting_structure": "a calculated one from the Alexandria database"}, "ground_state": {"method": "r²SCAN", "program": "dft", "energy_above_hull_meV_per_atom": 115}, "notes_on_the_results": {"notes": ["By their coarse meshes of k-points, the list's energies can be several meV off.", "Spins are parallel out to 5.44 Å, and opposed in all of the Mn–Mn pairs at 7.33 Å and in none at 7.58 Å. The spins form alternating (010) layers, 6.1 Å apart.", "This is the lowest state found from 17 collinear starts. The list's distances and energies, per Mn, are from rougher runs with fewer k-points, on the structure relaxed from parallel spins. With the two compared states relaxed and with the full k-points, this state lies 6.5 meV per Mn below the state whose large Mn spins are parallel. The list leaves out further states, from +112 up."]}}